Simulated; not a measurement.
{"formula": "Y2NiAs", "space_group": "Amm2", "property": "orbital make-up of the electronic states", "method": {"name": "r²SCAN, with Löwdin's projections of the states", "program": "our DFT code", "known_error": "In our tests on 61 crystals, our DFT code and VASP agreed within 0.05 eV on a centre and 1 point on a share nine times in ten, but another choice of orbitals often changes a share by 10 to 60% of itself, and typically moves a centre by 0.1 eV, or by 0.3 for an early metal's d and 0.7 for a metal's p."}, "notes": ["Our DFT code projects the states on free atoms' orbitals, made orthogonal by Löwdin's method, and our own script averages over energy, so counts and shares are approximate.", "A shell's centre is the mean energy of the middle 80% of its filled states, over all its element's atoms, and its marks are the means around their 10% and 90% points. Its count includes its share of the bonds, so a formally empty shell has one too.", "Energies are from the Fermi level, and states are counted down to −12 eV, or −17 for Y 4d, As 4s and As 4p. A shell may have gaps between its marks, so its centre is a mean and needn't be a level. Weight in a distant band can pull a mark far out, and the centre too.", "Densities of states are of both spins, and are converged to about 5%, except beside narrow peaks and in dips. Those at the Fermi level are averaged over about 0.1 eV, so beside a steep edge they take in its tail.", "The rest of the states lies in shells that aren't named, such as most elements' outer s, or in no orbital, as between the atoms. Most metals' empty p shells aren't projected on, so their neighbours' counts and shares take in part of that weight.", "The d shell of Y is wide enough to take in part of the neighbours' states, so its weight in the filled states and at the Fermi level can be too high."], "structure": {"cell": {"a": 4.063, "b": 3.958, "c": 10.621}, "sites": [["Y", "2a", 0, 0, 0], ["Y", "2b", 0.5, 0, 0.2804], ["Ni", "2a", 0, 0, 0.7235], ["As", "2b", 0.5, 0, 0.5691]], "relaxed_in": "r²SCAN", "starting_structure": "a calculated one from the Alexandria database"}, "values": {"filled_shells": {"Y 4d": {"electrons_per_atom": 2.1, "centre_eV": -2.4, "lower_mark_eV": null, "upper_mark_eV": -0.5}, "Ni 3d": {"electrons_per_atom": 8.9, "centre_eV": -1.88, "lower_mark_eV": -2.8, "upper_mark_eV": -1.2}, "As 4s": {"electrons_per_atom": 1.5, "centre_eV": -11.62, "lower_mark_eV": -12.0, "upper_mark_eV": -10.0}, "As 4p": {"electrons_per_atom": 4.0, "centre_eV": -3.69, "lower_mark_eV": -5.1, "upper_mark_eV": -1.4}}, "states_at_the_fermi_level_per_eV_per_atom": 0.53, "mean_states_per_eV_per_atom_in_ranges_from_the_fermi_level": {"−1.5 to 0 eV": 0.67, "−0.3 to 0 eV": 0.46, "0 to 0.3 eV": 0.9, "0 to 1.5 eV": 0.72}, "shares_at_the_fermi_level_percent": {"Y 4d": 63, "Ni 3d": 16, "As 4p": 4, "the rest": 17}, "states_at_the_fermi_level_per_eV_per_atom_of_its_element": {"Y 4d": 0.67, "Ni 3d": 0.33, "As 4s": 0.007, "As 4p": 0.08}}, "ground_state": {"method": "r²SCAN", "program": "our DFT code", "energy_above_hull_meV_per_atom": 91, "magnetic_order": "none"}, "notes_on_the_results": {"notes": ["Part of Y 4d lies far down, among the s bands, which pull its lower mark down to −6.6 eV, so that isn't given as a value.", "Within 1.5 eV of the Fermi level the density of states, per eV and atom and averaged over about 0.1 eV, is highest (1.77) at the lower end of that range. Within 1.5 eV of the Fermi level it is lowest (0.23) at −0.60 eV."]}, "run_times": {"this_property": ["Our DFT code, r²SCAN single point with density of states (4 atoms, 900 k-points, 5,184-point k-mesh for the density of states): 22 s on 16 vCPUs (AMD EPYC)."]}}